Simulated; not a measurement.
{"formula": "CaMo2O4", "space_group": "Pmmn", "property": "orbital make-up of the electronic states", "method": {"name": "r²SCAN+U (U = 2.7 eV on Mo), with Löwdin's projections of the states", "program": "our DFT code", "known_error": "In our tests on eleven compounds of Cr to Ni, VASP's U, which acts on other orbitals than our DFT code's, gave the d states 1 to 9 points more of the valence edge, in one made the lowest empty state another band's, and moved the d states' centre up by up to 0.4 eV and the anion's p down by up to 0.6 in the five where those were compared, while another choice of orbitals often changes a share by 10 to 60% of itself."}, "notes": ["Our DFT code projects the states on free atoms' orbitals, made orthogonal by Löwdin's method, and our own script averages over energy, so counts and shares are approximate.", "A shell's centre is the mean energy of the middle 80% of its filled states, over all its element's atoms, and its marks are the means around their 10% and 90% points. Its count includes its share of the bonds, so a formally empty shell has one too.", "What a shell has below the lowest energy that is counted, as in the 2s bands of N, O and F, is left out, so its count can be short.", "Energies are from the valence-band top, and states are counted down to −12 eV. A shell may have gaps between its marks, so its centre is a mean and needn't be a level. Weight in a distant band can pull a mark far out, and the centre too.", "The U lowers the filled states of the shell that it acts on and raises the empty ones, so these figures depend on its size.", "The shares of the highest filled and the lowest empty state are means over any states that are degenerate with them. Those within 0.3 eV can differ, since a flatter band nearby can outweigh that state.", "The rest of the states lies in shells that aren't named, such as most elements' outer s, or in no orbital, as between the atoms. At the lowest empty state it is so large that the named shells are a poor description. Most metals' empty p shells aren't projected on, so their neighbours' counts and shares take in part of that weight.", "The empty d shell of Ca is projected on for the shares, and not for the counts.", "The d shell of Ca is wide enough to take in part of the neighbours' states, so its weight in the filled states can be too high.", "The remaining notes are on the crystal's structure and ground state.", "The gap in r²SCAN+U may be too narrow, but a U on Mo or W can also open a gap in a crystal that is really a metal.", "r²SCAN+U can choose the wrong magnetic order, or give one to a crystal that really has none."], "caution": "The crystal's structure or ground state is in some doubt; see the notes after the results.", "values": {"filled_shells": {"Mo 4d": {"electrons_per_atom": 4.1, "centre_eV": -3.06, "lower_mark_eV": -6.1, "upper_mark_eV": -0.4}, "O 2p": {"electrons_per_atom": 5.1, "centre_eV": -4.04, "lower_mark_eV": -5.7, "upper_mark_eV": -1.8}}, "shares_within_0.3_eV_of_the_valence_band_top_percent": {"Mo 4d": 59, "O 2p": 36, "Ca 3d": 1, "the rest": 3}, "shares_within_0.3_eV_of_the_conduction_band_bottom_percent": {"Mo 4d": 70, "Ca 3d": 12, "O 2p": 9, "the rest": 8}, "shares_of_the_highest_filled_state_percent": {"Mo 4d": 55, "O 2p": 41, "Ca 3d": 1, "the rest": 3}, "shares_of_the_lowest_empty_state_percent": {"Mo 4d": 21, "Ca 3d": 18, "O 2p": 3, "the rest": 58}}, "structure": {"origin_choice": 2, "cell": {"a": 6.117, "b": 11.341, "c": 5.422}, "sites": [["Ca", "2a", 0.25, 0.25, 0.1504], ["Ca", "2b", 0.25, 0.75, 0.4701], ["Mo", "4c", 0, 0, 0], ["Mo", "4e", 0.25, 0.0117, 0.5161], ["O", "4e", 0.25, 0.1083, 0.8502], ["O", "4e", 0.25, 0.593, 0.1949], ["O", "8g", 0.0035, 0.6078, 0.6686]], "relaxed_in": "r²SCAN+U (U = 2.7 eV on Mo)", "starting_structure": "a calculated one from the Materials Project"}, "ground_state": {"method": "r²SCAN+U", "program": "our DFT code", "energy_above_hull_meV_per_atom": 60, "magnetic_order": "antiferromagnetic"}, "notes_on_the_results": {"notes": ["The remaining notes are on the crystal's structure and ground state.", "The crystal lies 60 meV per atom above another structure of this formula, one from the Materials Project in space group Pnma.", "In its magnetic order, a distortion shifts atoms by up to 0.09 Å, which is averaged out in the structure that is given.", "A U works against bonds between atoms of Mo or W, and favours moments in their place: in our tests with r²SCAN, it removed the pairs of MoO₂'s measured structure, and took the real La₂Mo₂O₇ from 9 to 67 meV per atom above the hull. Here such atoms have moments and lie near enough to bond, so those moments, the structure and any gap may be false, and the crystal may seem more stable than it is."]}, "run_times": {"this_property": ["Our DFT code, r²SCAN+U single point with density of states, 2 runs (28 atoms, 60 k-points, 450-point k-mesh for the density of states, spin-polarised): 3.9 to 4.4 min each on 16 vCPUs (AMD EPYC).", "Of these, the runs added for the analysis of the shells (methods run: r²SCAN+U) used 70 vCPU-minutes.", "Of these, the runs added for the analysis of the band edges (methods run: r²SCAN+U) used 63 vCPU-minutes.", "A calculation may also rest on runs that weren't added for it."]}}